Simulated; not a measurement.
{"formula": "Ba3SbO", "space_group": "Pm-3m", "property": "Mössbauer parameters", "of": {"nucleus": "121Sb"}, "method": {"name": "r²SCAN+rVV10", "program": "dft", "known_error": "In our tests its isomer shifts missed 16 measured ones by 0.5 mm/s on average, and its quadrupole couplings missed 83 measured ones of various elements, three of them Sb's, by 10% in the median."}, "notes": ["The parameters are for atoms at rest. Velocities are for the γ ray of 37.13 keV.", "The isomer shift is against InSb, from the density at the nucleus by a straight line that is fitted to the measured shifts of 16 sites. In our tests that line put InSb itself at +0.47 mm/s, and not at zero. How well it ranks similar crystals hasn't been tested.", "The values leave out spin–orbit coupling."], "structure": {"cell": {"a": 5.37}, "sites": [["Ba", "3c", 0, 0.5, 0.5], ["Sb", "1a", 0, 0, 0], ["O", "1b", 0.5, 0.5, 0.5]], "relaxed_in": "r²SCAN+rVV10", "starting_structure": "a calculated one from the Alexandria database"}, "values": {"sites": {"Sb": {"isomer_shift_mm_per_s": 1.33, "quadrupole_coupling_mm_per_s": 0}}}, "ground_state": {"method": "r²SCAN+rVV10", "program": "dft", "energy_above_hull_meV_per_atom": 29, "magnetic_order": "none"}, "notes_on_the_results": {"notes": ["By Löwdin's projections, Sb's valence shell holds 1.52 s and 3.83 p electrons. These counts move charge from anions to cations, so they compare only between sites with like neighbours, and to about 0.03 electron. In a few test crystals an s electron was worth about −19 mm/s of shift, and a p electron +1."]}, "run_times": {"this_property": ["r²SCAN+rVV10 single point with electric field gradients, 2 runs (5 atoms): 11 s (1,372 k-points) and 17 s (2,916 k-points) on 4 vCPUs (AMD EPYC).", "r²SCAN+rVV10 single point (5 atoms, 9×9×9 k-mesh): 9 s on 4 vCPUs (AMD EPYC).", "Together these used 2.5 vCPU-minutes."]}}